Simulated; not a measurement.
{"formula": "PaSe2BrCl", "space_group": "P-1", "property": "band gap", "method": {"name": "HSE06, without phonons or spin–orbit coupling", "program": "dft", "known_error": "We have no test on such magnets, and in our tests on four magnetic dioxides of actinides HSE06 missed the measured gap by 0.3 eV on average."}, "notes": ["The least direct gap is taken within one spin.", "HSE06's band edges were sought on its k-mesh, at points where the ground state's bands lie at or near their edges, and where its own levels pointed to a narrower gap. So a place that symmetry doesn't fix is usually taken from those bands, and is only rough.", "HSE06 with spin–orbit coupling isn't set up here for magnets.", "Spin–orbit coupling, which is left out, splits a partly filled f shell, and may change this gap markedly.", "Coordinates of k are in the reciprocal axes of the conventional cell.", "The remaining notes are on the crystal's structure and ground state.", "Few compounds of Pa have been made, so a missing competing phase is likelier than usual.", "A partly filled 5f shell has several states in r²SCAN, and a calculation can end in one that is up to 0.1 eV per atom above the lowest, with another gap and another ranking of the magnetic orders.", "r²SCAN puts the filled 5f levels of protactinium too high and the empty ones too low, so the real gap may be much wider than r²SCAN's, as it was by 1.5 to 2 eV in our tests of three dioxides.", "r²SCAN+rVV10 can choose the wrong magnetic order, or give one to a crystal that really has none."], "caution": "The crystal's structure or ground state is in some doubt; see the notes after the results.", "structure": {"cell": {"a": 6.998, "b": 7.358, "c": 7.418, "alpha": 66.61, "beta": 67.99, "gamma": 61.93}, "sites": [["Pa", "2i", 0.1335, 0.2117, 0.5044], ["Se", "2i", 0.0634, 0.5976, 0.1627], ["Se", "2i", 0.2616, 0.4635, 0.6297], ["Br", "2i", 0.4122, 0.8433, 0.7597], ["Cl", "2i", 0.1697, 0.9836, 0.2656]], "relaxed_in": "r²SCAN+rVV10", "starting_structure": "a calculated one from the Open Quantum Materials Database"}, "values": {"band_gap_eV": 1.97, "gap_type": "indirect, but nearly direct", "valence_top_at": "zone-boundary point k = (0.5, 0.5, 0)", "conduction_bottom_at": "near k = (0.5, 0.52, 0.29)", "least_direct_gap_eV": 1.99, "least_direct_gap_at": "zone-boundary point k = (0.5, 0.5, 0)", "band_gap_with_spin_orbit_eV": null}, "ground_state": {"method": "r²SCAN+rVV10", "program": "dft", "energy_above_hull_meV_per_atom": 39, "band_gap_eV": 0.28, "magnetic_order": "ferromagnetic", "kind_of_order_is_decided_in_this_method": false}, "notes_on_the_results": {"notes": ["At their nearest, the two edges' k-points lie 0.27 Å⁻¹ apart.", "Both edges belong to the majority spin.", "The remaining notes are on the crystal's structure and ground state.", "The ground state's moments on protactinium are the spins alone, without the orbital moments that spin–orbit coupling brings. The real moments on protactinium, and their order, may be quite different, or they may vanish.", "The magnetic order is undecided, since the lowest states are too close to rank with confidence."]}, "run_times": {"this_property": ["HSE06 single point with band energies, 2 runs (10 atoms, 3×3×3 k-mesh, bands at 9 k-points, spin-polarised): 12 to 16 min each on 16 vCPUs (Intel Xeon).", "PBEsol+U single point, with its SCF unconverged (10 atoms, 12 k-points, spin-polarised): 76 s on 4 vCPUs (Intel Xeon).", "PBEsol+U single point, 2 runs (10 atoms, 12 k-points, spin-polarised): 27 s to 2.3 min each on 4 vCPUs (Intel Xeon).", "PBEsol+U search for the lowest filling of the orbitals (10 atoms, 12 k-points, spin-polarised, light settings): 3.9 min on 4 vCPUs (Intel Xeon).", "Together these used 7.9 vCPU-hours."]}}